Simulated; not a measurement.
{"material": "amorphous Sc₀.₈Hf₀.₂O₁.₆ on GaN", "family": "amorphous insulators on GaN and silicon carbide", "design": {"channel": "GaN", "host": "Sc", "guest": "Hf", "share": 0.2, "nitrogen": 0}, "what": "one periodic stack of amorphous Sc₀.₈Hf₀.₂O₁.₆ and GaN(0001), with two interfaces", "formula": "Ga120Hf8Sc32H18N120O73", "method": "Quenched from the melt with the learned potential PET-MAD, and partly relaxed in r²SCAN with the channel's inner planes held. The barriers use this stack's line-up, HSE06 edges for the channel, and dielectric-dependent PBE0 edges for the vibrating glass. The channel is two mirrored halves, whose backs are capped with hydrogen and face each other across a gap.", "check_against_measurements": {"summary": "Barriers for holes were compared with 18 photoemission values from three groups, mostly of simple oxides on GaN. A change of insulator within one group's values was 0.63 eV off, against 1.03 eV for predicting no change, but among the metal oxides alone it was hardly better than predicting no change. Barriers for electrons failed the same check (1.6 eV off, no better than no change), and oxynitrides, the interface's own dipole and the other properties are unchecked.", "properties": {"barrier for holes": {"bar": "missed, with an error in a change of 0.63 eV, where 0.5 was allowed and predicting no change gives 1.03", "least_change_taken_as_resolved": "0.65 eV"}}, "failed": {"barrier for electrons": "an error in a change of 1.63 eV, against a bar of 0.50 and 1.60 for predicting no change"}}, "known_limit": "Against 12 measured cases on GaN and SiC, ten of this method's conduction edges were within about 0.8 eV, as often high as low. MgO's was about 3 eV too low, and that of an oxide of Al and Ti 1.5 eV too high. So a change in the barrier for electrons between insulators was no better than predicting none.", "caveats": ["By our own rule, a cell is partly crystallised if its cations' strongest Bragg peak is over half a perfect crystal's. Glassy ones have 0.15 to 0.4 of it, and some lie between.", "The hybrid's gaps of these glasses can miss those of real films by about 2 eV either way. Silica's is 9.9 eV against a measured 8.9 (Afanas'ev and Stesmans, 2000), and MgO's barriers on GaN are 2.3 eV for holes and 0.1 for electrons, against a measured 1.2 and 2.8 (Supardan and colleagues, 2019)."], "quench_ps": 13.8, "partly_crystallised": false, "strongest_bragg_peak_of_the_cations": 0.281, "barriers_ev": {"electrons": 1.907, "holes": 0.914}, "r2scan_gap_at_one_k_point_ev": 2.365, "largest_force_left_ev_angstrom": 0.104, "structure_from_learned_potential": {"lattice_angstrom": [[9.567, 5.524, 0.0], [-9.567, 5.524, 0.0], [0.0, 0.0, 44.274]], "sites_fractional": [["Ga", 0.0003, 0.4953, 0.6328], ["Ga", 0.1714, 0.8356, 0.6339], ["Ga", 0.9991, 0.9982, 0.6342], ["Ga", 0.1669, 0.3328, 0.6336], ["Ga", 0.3328, 0.6631, 0.6327], ["Ga", 0.3344, 0.1639, 0.634], ["Ga", 0.4965, 0.4974, 0.6333], ["Ga", 0.6704, 0.8346, 0.6334], ["Ga", 0.5008, 0.999, 0.6332], ["Ga", 0.6676, 0.329, 0.632], ["Ga", 0.8313, 0.6625, 0.633], ["Ga", 0.8353, 0.1654, 0.6352], ["N", 0.1671, 0.6656, 0.6194], ["N", 0.3356, 0.9992, 0.6187], ["N", 0.1674, 0.1658, 0.6197], ["N", 0.3321, 0.4971, 0.6186], ["N", 0.5007, 0.8317, 0.6193], ["N", 0.4999, 0.3316, 0.6193], ["N", 0.6655, 0.6649, 0.6197], ["N", 0.8348, 0.0008, 0.6191], ["N", 0.6686, 0.1629, 0.6191], ["N", 0.8342, 0.4973, 0.6185], ["N", 0.0002, 0.8311, 0.6201], ["N", 0.0, 0.3298, 0.6191], ["Ga", 0.1667, 0.6667, 0.5751], ["Ga", 0.3337, 1.0, 0.5749], ["Ga", 0.1668, 0.1666, 0.5754], ["Ga", 0.333, 0.4994, 0.5747], ["Ga", 0.5002, 0.8333, 0.5751], ["Ga", 0.4996, 0.3329, 0.5751], ["Ga", 0.6665, 0.6665, 0.5751], ["Ga", 0.8338, 0.0007, 0.5752], ["Ga", 0.6673, 0.1659, 0.575], ["Ga", 0.8337, 0.4998, 0.5747], ["Ga", 0.0002, 0.8334, 0.5754], ["Ga", 0.9998, 0.3324, 0.5751], ["N", 0.0, 0.5, 0.5606], ["N", 0.1667, 0.8333, 0.5606], ["N", 0.0, 0.0, 0.5606], ["N", 0.1667, 0.3333, 0.5606], ["N", 0.3333, 0.6667, 0.5606], ["N", 0.3333, 0.1667, 0.5606], ["N", 0.5, 0.5, 0.5606], ["N", 0.6667, 0.8333, 0.5606], ["N", 0.5, 0.0, 0.5606], ["N", 0.6667, 0.3333, 0.5606], ["N", 0.8333, 0.6667, 0.5606], ["N", 0.8333, 0.1667, 0.5606], ["Ga", 0.0, 0.5, 0.5164], ["Ga", 0.1667, 0.8333, 0.5164], ["Ga", 0.0, 0.0, 0.5164], ["Ga", 0.1667, 0.3333, 0.5164], ["Ga", 0.3333, 0.6667, 0.5164], ["Ga", 0.3333, 0.1667, 0.5164], ["Ga", 0.5, 0.5, 0.5164], ["Ga", 0.6667, 0.8333, 0.5164], ["Ga", 0.5, 0.0, 0.5164], ["Ga", 0.6667, 0.3333, 0.5164], ["Ga", 0.8333, 0.6667, 0.5164], ["Ga", 0.8333, 0.1667, 0.5164], ["N", 0.1667, 0.6667, 0.5019], ["N", 0.3333, 1.0, 0.5019], ["N", 0.1667, 0.1667, 0.5019], ["N", 0.3333, 0.5, 0.5019], ["N", 0.5, 0.8333, 0.5019], ["N", 0.5, 0.3333, 0.5019], ["N", 0.6667, 0.6667, 0.5019], ["N", 0.8333, 1.0, 0.5019], ["N", 0.6667, 0.1667, 0.5019], ["N", 0.8333, 0.5, 0.5019], ["N", 0.0, 0.8333, 0.5019], ["N", 1.0, 0.3333, 0.5019], ["Ga", 0.1667, 0.6667, 0.4577], ["Ga", 0.3333, 1.0, 0.4577], ["Ga", 0.1667, 0.1667, 0.4577], ["Ga", 0.3333, 0.5, 0.4577], ["Ga", 0.5, 0.8333, 0.4577], ["Ga", 0.5, 0.3333, 0.4577], ["Ga", 0.6667, 0.6667, 0.4577], ["Ga", 0.8333, 1.0, 0.4577], ["Ga", 0.6667, 0.1667, 0.4577], ["Ga", 0.8333, 0.5, 0.4577], ["Ga", 0.0, 0.8333, 0.4577], ["Ga", 1.0, 0.3333, 0.4577], ["N", 0.0, 0.5, 0.4433], ["N", 0.1667, 0.8333, 0.4433], ["N", 0.0, 0.0, 0.4433], ["N", 0.1667, 0.3333, 0.4433], ["N", 0.3333, 0.6667, 0.4433], ["N", 0.3333, 0.1667, 0.4433], ["N", 0.5, 0.5, 0.4433], ["N", 0.6667, 0.8333, 0.4433], ["N", 0.5, 0.0, 0.4433], ["N", 0.6667, 0.3333, 0.4433], ["N", 0.8333, 0.6667, 0.4433], ["N", 0.8333, 0.1667, 0.4433], ["Ga", 0.0, 0.5, 0.3991], ["Ga", 0.1667, 0.8333, 0.3991], ["Ga", 0.0, 0.0, 0.3991], ["Ga", 0.1667, 0.3333, 0.3991], ["Ga", 0.3333, 0.6667, 0.3991], ["Ga", 0.3333, 0.1667, 0.3991], ["Ga", 0.5, 0.5, 0.3991], ["Ga", 0.6667, 0.8333, 0.3991], ["Ga", 0.5, 0.0, 0.3991], ["Ga", 0.6667, 0.3333, 0.3991], ["Ga", 0.8333, 0.6667, 0.3991], ["Ga", 0.8333, 0.1667, 0.3991], ["N", 0.1667, 0.6667, 0.3846], ["N", 0.3333, 1.0, 0.3846], ["N", 0.1667, 0.1667, 0.3846], ["N", 0.3333, 0.5, 0.3846], ["N", 0.5, 0.8333, 0.3846], ["N", 0.5, 0.3333, 0.3846], ["N", 0.6667, 0.6667, 0.3846], ["N", 0.8333, 1.0, 0.3846], ["N", 0.6667, 0.1667, 0.3846], ["N", 0.8333, 0.5, 0.3846], ["N", 0.0, 0.8333, 0.3846], ["N", 1.0, 0.3333, 0.3846], ["H", 0.3333, 1.0, 0.3616], ["H", 0.1667, 0.1667, 0.3616], ["H", 0.3333, 0.5, 0.3616], ["H", 0.5, 0.8333, 0.3616], ["H", 0.6667, 0.6667, 0.3616], ["H", 0.6667, 0.1667, 0.3616], ["H", 0.8333, 0.5, 0.3616], ["H", 0.0, 0.8333, 0.3616], ["H", 1.0, 0.3333, 0.3616], ["Ga", 0.9978, 0.5029, 0.9995], ["Ga", 0.1675, 0.836, 0.0003], ["Ga", 0.9978, 0.0026, 0.0011], ["Ga", 0.1663, 0.3358, 0.0009], ["Ga", 0.3341, 0.6685, 0.0008], ["Ga", 0.3339, 0.1705, 0.0004], ["Ga", 0.5006, 0.5035, 0.0008], ["Ga", 0.6671, 0.8374, 0.0001], ["Ga", 0.5019, 0.0039, 0.9999], ["Ga", 0.6677, 0.3361, 0.9982], ["Ga", 0.8318, 0.6688, 0.9998], ["Ga", 0.8329, 0.1706, 0.9996], ["N", 0.1659, 0.6682, 0.014], ["N", 0.3347, 0.0034, 0.0146], ["N", 0.1664, 0.1693, 0.0148], ["N", 0.3338, 0.5022, 0.0151], ["N", 0.5002, 0.8364, 0.0145], ["N", 0.5019, 0.3365, 0.0139], ["N", 0.6662, 0.6699, 0.0148], ["N", 0.8327, 0.0045, 0.0149], ["N", 0.6669, 0.1706, 0.014], ["N", 0.8312, 0.5015, 0.0143], ["N", 0.9997, 0.8349, 0.0142], ["N", 0.999, 0.3363, 0.0144], ["Ga", 0.1664, 0.6666, 0.0585], ["Ga", 0.3338, 0.0005, 0.0586], ["Ga", 0.1669, 0.1671, 0.0588], ["Ga", 0.3336, 0.5003, 0.0589], ["Ga", 0.5004, 0.8339, 0.0586], ["Ga", 0.5008, 0.3338, 0.0584], ["Ga", 0.6668, 0.6672, 0.0587], ["Ga", 0.8332, 0.0008, 0.0588], ["Ga", 0.6669, 0.1675, 0.0583], ["Ga", 0.8328, 0.4998, 0.0583], ["Ga", 0.9999, 0.8332, 0.0585], ["Ga", 0.9997, 0.3336, 0.0585], ["N", 0.0, 0.5, 0.0731], ["N", 0.1667, 0.8333, 0.0731], ["N", 0.0, 0.0, 0.0731], ["N", 0.1667, 0.3333, 0.0731], ["N", 0.3333, 0.6667, 0.0731], ["N", 0.3333, 0.1667, 0.0731], ["N", 0.5, 0.5, 0.0731], ["N", 0.6667, 0.8333, 0.0731], ["N", 0.5, 0.0, 0.0731], ["N", 0.6667, 0.3333, 0.0731], ["N", 0.8333, 0.6667, 0.0731], ["N", 0.8333, 0.1667, 0.0731], ["Ga", 0.0, 0.5, 0.1173], ["Ga", 0.1667, 0.8333, 0.1173], ["Ga", 0.0, 0.0, 0.1173], ["Ga", 0.1667, 0.3333, 0.1173], ["Ga", 0.3333, 0.6667, 0.1173], ["Ga", 0.3333, 0.1667, 0.1173], ["Ga", 0.5, 0.5, 0.1173], ["Ga", 0.6667, 0.8333, 0.1173], ["Ga", 0.5, 0.0, 0.1173], ["Ga", 0.6667, 0.3333, 0.1173], ["Ga", 0.8333, 0.6667, 0.1173], ["Ga", 0.8333, 0.1667, 0.1173], ["N", 0.1667, 0.6667, 0.1318], ["N", 0.3333, 1.0, 0.1318], ["N", 0.1667, 0.1667, 0.1318], ["N", 0.3333, 0.5, 0.1318], ["N", 0.5, 0.8333, 0.1318], ["N", 0.5, 0.3333, 0.1318], ["N", 0.6667, 0.6667, 0.1318], ["N", 0.8333, 1.0, 0.1318], ["N", 0.6667, 0.1667, 0.1318], ["N", 0.8333, 0.5, 0.1318], ["N", 0.0, 0.8333, 0.1318], ["N", 1.0, 0.3333, 0.1318], ["Ga", 0.1667, 0.6667, 0.176], ["Ga", 0.3333, 1.0, 0.176], ["Ga", 0.1667, 0.1667, 0.176], ["Ga", 0.3333, 0.5, 0.176], ["Ga", 0.5, 0.8333, 0.176], ["Ga", 0.5, 0.3333, 0.176], ["Ga", 0.6667, 0.6667, 0.176], ["Ga", 0.8333, 1.0, 0.176], ["Ga", 0.6667, 0.1667, 0.176], ["Ga", 0.8333, 0.5, 0.176], ["Ga", 0.0, 0.8333, 0.176], ["Ga", 1.0, 0.3333, 0.176], ["N", 0.0, 0.5, 0.1904], ["N", 0.1667, 0.8333, 0.1904], ["N", 0.0, 0.0, 0.1904], ["N", 0.1667, 0.3333, 0.1904], ["N", 0.3333, 0.6667, 0.1904], ["N", 0.3333, 0.1667, 0.1904], ["N", 0.5, 0.5, 0.1904], ["N", 0.6667, 0.8333, 0.1904], ["N", 0.5, 0.0, 0.1904], ["N", 0.6667, 0.3333, 0.1904], ["N", 0.8333, 0.6667, 0.1904], ["N", 0.8333, 0.1667, 0.1904], ["Ga", 0.0, 0.5, 0.2346], ["Ga", 0.1667, 0.8333, 0.2346], ["Ga", 0.0, 0.0, 0.2346], ["Ga", 0.1667, 0.3333, 0.2346], ["Ga", 0.3333, 0.6667, 0.2346], ["Ga", 0.3333, 0.1667, 0.2346], ["Ga", 0.5, 0.5, 0.2346], ["Ga", 0.6667, 0.8333, 0.2346], ["Ga", 0.5, 0.0, 0.2346], ["Ga", 0.6667, 0.3333, 0.2346], ["Ga", 0.8333, 0.6667, 0.2346], ["Ga", 0.8333, 0.1667, 0.2346], ["N", 0.1667, 0.6667, 0.2491], ["N", 0.3333, 1.0, 0.2491], ["N", 0.1667, 0.1667, 0.2491], ["N", 0.3333, 0.5, 0.2491], ["N", 0.5, 0.8333, 0.2491], ["N", 0.5, 0.3333, 0.2491], ["N", 0.6667, 0.6667, 0.2491], ["N", 0.8333, 1.0, 0.2491], ["N", 0.6667, 0.1667, 0.2491], ["N", 0.8333, 0.5, 0.2491], ["N", 0.0, 0.8333, 0.2491], ["N", 1.0, 0.3333, 0.2491], ["H", 0.3333, 1.0, 0.2721], ["H", 0.1667, 0.1667, 0.2721], ["H", 0.3333, 0.5, 0.2721], ["H", 0.5, 0.8333, 0.2721], ["H", 0.6667, 0.6667, 0.2721], ["H", 0.6667, 0.1667, 0.2721], ["H", 0.8333, 0.5, 0.2721], ["H", 0.0, 0.8333, 0.2721], ["H", 1.0, 0.3333, 0.2721], ["O", 0.6577, 0.9834, 0.7256], ["O", 0.7049, 0.3693, 0.7918], ["O", 0.3577, 0.6567, 0.6742], ["Sc", 0.8417, 0.5264, 0.9306], ["O", 0.4877, 0.4847, 0.6756], ["O", 0.0144, 0.6646, 0.7346], ["O", 0.5077, 0.0048, 0.9577], ["Sc", 0.6721, 0.6644, 0.7543], ["O", 0.8406, 0.181, 0.6776], ["O", 0.0515, 0.264, 0.8515], ["O", 0.9938, 0.187, 0.9075], ["O", 0.6584, 0.4751, 0.7374], ["Sc", 0.8573, 0.4933, 0.7613], ["O", 0.6375, 0.6931, 0.8461], ["O", 0.1872, 0.857, 0.9584], ["O", 0.9915, 0.0084, 0.6754], ["O", 0.1763, 0.8307, 0.6759], ["O", 0.1739, 0.0199, 0.7303], ["O", 0.8381, 0.8299, 0.7334], ["Sc", 0.712, 0.5637, 0.8175], ["O", 0.1839, 0.8853, 0.8488], ["Sc", 0.4914, 0.6832, 0.8142], ["Sc", 0.3706, 0.3425, 0.8188], ["O", 0.5002, 0.9935, 0.6759], ["O", 0.0057, 0.4932, 0.6748], ["Sc", 0.7092, 0.874, 0.8691], ["Hf", 0.531, 0.9112, 0.7639], ["O", 0.1316, 0.5803, 0.8426], ["O", 0.8315, 0.1755, 0.9572], ["Hf", 0.04, 0.366, 0.8114], ["Sc", 0.6825, 0.1864, 0.8177], ["O", 0.1626, 0.8056, 0.7821], ["Sc", 0.1773, 0.1887, 0.7638], ["O", 0.7155, 0.0446, 0.9026], ["Sc", 0.6738, 0.6847, 0.9338], ["O", 0.4136, 0.7768, 0.8424], ["Sc", 0.8434, 0.9767, 0.7069], ["O", 0.8341, 0.6639, 0.7787], ["Sc", 0.1654, 0.1573, 0.6975], ["O", 0.372, 0.8453, 0.7293], ["O", 0.3423, 0.6739, 0.9586], ["Sc", 0.1707, 0.2156, 0.8805], ["Sc", 0.0164, 0.8481, 0.7609], ["O", 0.1785, 0.5005, 0.9067], ["Sc", 0.1912, 0.6694, 0.7559], ["O", 0.9662, 0.6605, 0.8989], ["Sc", 0.0068, 0.3548, 0.9348], ["O", 0.1696, 0.364, 0.9596], ["O", 0.8882, 0.6466, 0.8427], ["Sc", 0.669, 0.1753, 0.7021], ["O", 0.5454, 0.5568, 0.7908], ["O", 0.9766, 0.4954, 0.958], ["O", 0.6494, 0.508, 0.9092], ["Hf", 0.9992, 0.3408, 0.7061], ["O", 0.312, 0.1341, 0.675], ["O", 0.5091, 0.1034, 0.8422], ["O", 0.661, 0.3294, 0.9554], ["Sc", 0.6465, 0.1554, 0.9296], ["Sc", 0.9494, 0.5335, 0.8648], ["Hf", 0.504, 0.8245, 0.6967], ["O", 0.5032, 0.6699, 0.7262], ["O", 0.3274, 0.1768, 0.9585], ["Sc", 0.8602, 0.0059, 0.8075], ["O", 0.1897, 0.3324, 0.7947], ["O", 0.7445, 0.0509, 0.8431], ["O", 0.0325, 0.502, 0.7806], ["O", 0.8351, 0.3361, 0.7274], ["Sc", 0.9924, 0.8329, 0.8684], ["O", 0.0084, 0.1721, 0.7244], ["Sc", 0.007, 0.6638, 0.6911], ["O", 0.3604, 0.5037, 0.8453], ["Sc", 0.2414, 0.7806, 0.8213], ["O", 0.3439, 0.8855, 0.8965], ["O", 0.897, 0.9303, 0.8476], ["O", 0.4823, 0.6509, 0.9029], ["O", 0.1764, 0.5045, 0.725], ["Sc", 0.8425, 0.0096, 0.9338], ["Hf", 0.359, 0.0526, 0.8703], ["Sc", 0.6473, 0.4703, 0.6932], ["O", 0.3622, 0.227, 0.7824], ["O", 0.8595, 0.3405, 0.8425], ["Hf", 0.8671, 0.2031, 0.874], ["O", 0.001, 0.0096, 0.9593], ["Hf", 0.3315, 0.5104, 0.9338], ["O", 0.8145, 0.6561, 0.9583], ["Sc", 0.3229, 0.9985, 0.7054], ["O", 0.4944, 0.1774, 0.9062], ["O", 0.8797, 0.194, 0.7956], ["Sc", 0.5236, 0.515, 0.8743], ["Sc", 0.3423, 0.841, 0.9377], ["O", 0.8033, 0.8415, 0.9049], ["O", 0.5574, 0.4153, 0.8414], ["O", 0.1702, 0.3414, 0.6763], ["Sc", 0.5343, 0.2586, 0.7634], ["O", 0.3477, 0.3613, 0.9054], ["O", 0.5024, 0.1559, 0.7246], ["Sc", 0.4906, 0.3257, 0.9318], ["O", 0.3672, 0.736, 0.7842], ["O", 0.6884, 0.8455, 0.9589], ["Hf", 0.3413, 0.4942, 0.7058], ["O", 0.0176, 0.0099, 0.7831], ["O", 0.6583, 0.8577, 0.7873], ["Sc", 0.3036, 0.6211, 0.8701], ["O", 0.294, 0.193, 0.8514], ["O", 0.2986, 0.3207, 0.7271], ["O", 0.1452, 0.0235, 0.8963], ["O", 0.6786, 0.8559, 0.6751], ["O", 0.6606, 0.3172, 0.6737], ["O", 0.5595, 0.0851, 0.7806], ["Sc", 0.162, 0.0101, 0.9402], ["O", 0.8539, 0.3491, 0.9035], ["O", 0.8224, 0.6322, 0.6749], ["O", 0.4946, 0.5065, 0.9583]]}, "structure_after_r2scan": {"lattice_angstrom": [[9.567, 5.524, 0.0], [-9.567, 5.524, 0.0], [0.0, 0.0, 44.274]], "sites_fractional": [["Ga", 0.9993, 0.4937, 0.633], ["Ga", 0.1704, 0.8339, 0.6341], ["Ga", 0.9978, 0.9967, 0.6343], ["Ga", 0.1658, 0.331, 0.6337], ["Ga", 0.332, 0.6616, 0.6328], ["Ga", 0.3332, 0.1622, 0.6342], ["Ga", 0.4955, 0.4957, 0.6335], ["Ga", 0.6691, 0.8333, 0.6335], ["Ga", 0.4996, 0.9972, 0.6334], ["Ga", 0.6667, 0.3274, 0.6321], ["Ga", 0.8298, 0.6605, 0.6333], ["Ga", 0.8341, 0.1637, 0.6353], ["N", 0.1663, 0.6641, 0.6195], ["N", 0.3346, 0.9977, 0.6188], ["N", 0.1664, 0.1642, 0.6197], ["N", 0.3312, 0.4956, 0.6186], ["N", 0.4997, 0.8302, 0.6193], ["N", 0.4991, 0.3302, 0.6193], ["N", 0.6646, 0.6636, 0.6198], ["N", 0.8337, 0.9994, 0.6191], ["N", 0.6676, 0.1613, 0.6192], ["N", 0.8334, 0.4958, 0.6185], ["N", 0.999, 0.8294, 0.6202], ["N", 0.9991, 0.3284, 0.6192], ["Ga", 0.1667, 0.6666, 0.5753], ["Ga", 0.3336, 0.9999, 0.575], ["Ga", 0.1667, 0.1665, 0.5756], ["Ga", 0.3329, 0.4992, 0.5748], ["Ga", 0.5001, 0.8332, 0.5752], ["Ga", 0.4995, 0.3327, 0.5752], ["Ga", 0.6664, 0.6665, 0.5753], ["Ga", 0.8336, 0.0006, 0.5753], ["Ga", 0.6672, 0.1656, 0.5752], ["Ga", 0.8336, 0.4996, 0.5748], ["Ga", 0.0, 0.8331, 0.5756], ["Ga", 0.9997, 0.3323, 0.5752], ["N", 0.0, 0.5, 0.5606], ["N", 0.1667, 0.8333, 0.5606], ["N", 0.0, 0.0, 0.5606], ["N", 0.1667, 0.3333, 0.5606], ["N", 0.3333, 0.6667, 0.5606], ["N", 0.3333, 0.1667, 0.5606], ["N", 0.5, 0.5, 0.5606], ["N", 0.6667, 0.8333, 0.5606], ["N", 0.5, 0.0, 0.5606], ["N", 0.6667, 0.3333, 0.5606], ["N", 0.8333, 0.6667, 0.5606], ["N", 0.8333, 0.1667, 0.5606], ["Ga", 0.0, 0.5, 0.5164], ["Ga", 0.1667, 0.8333, 0.5164], ["Ga", 0.0, 0.0, 0.5164], ["Ga", 0.1667, 0.3333, 0.5164], ["Ga", 0.3333, 0.6667, 0.5164], ["Ga", 0.3333, 0.1667, 0.5164], ["Ga", 0.5, 0.5, 0.5164], ["Ga", 0.6667, 0.8333, 0.5164], ["Ga", 0.5, 0.0, 0.5164], ["Ga", 0.6667, 0.3333, 0.5164], ["Ga", 0.8333, 0.6667, 0.5164], ["Ga", 0.8333, 0.1667, 0.5164], ["N", 0.1667, 0.6667, 0.5019], ["N", 0.3333, 1.0, 0.5019], ["N", 0.1667, 0.1667, 0.5019], ["N", 0.3333, 0.5, 0.5019], ["N", 0.5, 0.8333, 0.5019], ["N", 0.5, 0.3333, 0.5019], ["N", 0.6667, 0.6667, 0.5019], ["N", 0.8333, 1.0, 0.5019], ["N", 0.6667, 0.1667, 0.5019], ["N", 0.8333, 0.5, 0.5019], ["N", 0.0, 0.8333, 0.5019], ["N", 1.0, 0.3333, 0.5019], ["Ga", 0.1667, 0.6667, 0.4577], ["Ga", 0.3333, 1.0, 0.4577], ["Ga", 0.1667, 0.1667, 0.4577], ["Ga", 0.3333, 0.5, 0.4577], ["Ga", 0.5, 0.8333, 0.4577], ["Ga", 0.5, 0.3333, 0.4577], ["Ga", 0.6667, 0.6667, 0.4577], ["Ga", 0.8333, 1.0, 0.4577], ["Ga", 0.6667, 0.1667, 0.4577], ["Ga", 0.8333, 0.5, 0.4577], ["Ga", 0.0, 0.8333, 0.4577], ["Ga", 1.0, 0.3333, 0.4577], ["N", 0.0, 0.5, 0.4433], ["N", 0.1667, 0.8333, 0.4433], ["N", 0.0, 0.0, 0.4433], ["N", 0.1667, 0.3333, 0.4433], ["N", 0.3333, 0.6667, 0.4433], ["N", 0.3333, 0.1667, 0.4433], ["N", 0.5, 0.5, 0.4433], ["N", 0.6667, 0.8333, 0.4433], ["N", 0.5, 0.0, 0.4433], ["N", 0.6667, 0.3333, 0.4433], ["N", 0.8333, 0.6667, 0.4433], ["N", 0.8333, 0.1667, 0.4433], ["Ga", 0.0, 0.5, 0.3991], ["Ga", 0.1667, 0.8333, 0.3991], ["Ga", 0.0, 0.0, 0.3991], ["Ga", 0.1667, 0.3333, 0.3991], ["Ga", 0.3333, 0.6667, 0.3991], ["Ga", 0.3333, 0.1667, 0.3991], ["Ga", 0.5, 0.5, 0.3991], ["Ga", 0.6667, 0.8333, 0.3991], ["Ga", 0.5, 0.0, 0.3991], ["Ga", 0.6667, 0.3333, 0.3991], ["Ga", 0.8333, 0.6667, 0.3991], ["Ga", 0.8333, 0.1667, 0.3991], ["N", 0.1667, 0.6667, 0.3846], ["N", 0.3333, 1.0, 0.3846], ["N", 0.1667, 0.1667, 0.3846], ["N", 0.3333, 0.5, 0.3846], ["N", 0.5, 0.8333, 0.3846], ["N", 0.5, 0.3333, 0.3846], ["N", 0.6667, 0.6667, 0.3846], ["N", 0.8333, 1.0, 0.3846], ["N", 0.6667, 0.1667, 0.3846], ["N", 0.8333, 0.5, 0.3846], ["N", 0.0, 0.8333, 0.3846], ["N", 1.0, 0.3333, 0.3846], ["H", 0.3333, 1.0, 0.3616], ["H", 0.1667, 0.1667, 0.3616], ["H", 0.3333, 0.5, 0.3616], ["H", 0.5, 0.8333, 0.3616], ["H", 0.6667, 0.6667, 0.3616], ["H", 0.6667, 0.1667, 0.3616], ["H", 0.8333, 0.5, 0.3616], ["H", 0.0, 0.8333, 0.3616], ["H", 1.0, 0.3333, 0.3616], ["Ga", 0.9984, 0.5038, 0.9995], ["Ga", 0.1683, 0.8371, 0.0006], ["Ga", 0.999, 0.0037, 0.0009], ["Ga", 0.167, 0.3369, 0.0009], ["Ga", 0.335, 0.6694, 0.0008], ["Ga", 0.3346, 0.1712, 0.0003], ["Ga", 0.5012, 0.5044, 0.0008], ["Ga", 0.668, 0.8384, 0.0001], ["Ga", 0.5026, 0.0051, 0.9999], ["Ga", 0.6687, 0.3372, 0.9983], ["Ga", 0.8326, 0.6696, 0.9998], ["Ga", 0.8336, 0.1714, 0.9996], ["N", 0.1668, 0.6691, 0.0141], ["N", 0.3357, 0.0046, 0.0147], ["N", 0.1674, 0.1704, 0.0147], ["N", 0.3346, 0.5032, 0.0151], ["N", 0.5011, 0.8376, 0.0145], ["N", 0.5026, 0.3374, 0.0139], ["N", 0.6671, 0.6709, 0.0147], ["N", 0.834, 0.0055, 0.0148], ["N", 0.6678, 0.1716, 0.0141], ["N", 0.8321, 0.5026, 0.0143], ["N", 0.0004, 0.8359, 0.0142], ["N", 0.9998, 0.3373, 0.0144], ["Ga", 0.1664, 0.6666, 0.0584], ["Ga", 0.334, 0.0007, 0.0586], ["Ga", 0.1669, 0.1672, 0.0587], ["Ga", 0.3336, 0.5004, 0.0589], ["Ga", 0.5004, 0.8341, 0.0585], ["Ga", 0.5009, 0.3338, 0.0582], ["Ga", 0.6669, 0.6673, 0.0586], ["Ga", 0.8333, 0.0009, 0.0586], ["Ga", 0.6669, 0.1676, 0.0582], ["Ga", 0.8328, 0.5, 0.0582], ["Ga", 0.9998, 0.8333, 0.0584], ["Ga", 0.9997, 0.3337, 0.0584], ["N", 0.0, 0.5, 0.0731], ["N", 0.1667, 0.8333, 0.0731], ["N", 0.0, 0.0, 0.0731], ["N", 0.1667, 0.3333, 0.0731], ["N", 0.3333, 0.6667, 0.0731], ["N", 0.3333, 0.1667, 0.0731], ["N", 0.5, 0.5, 0.0731], ["N", 0.6667, 0.8333, 0.0731], ["N", 0.5, 0.0, 0.0731], ["N", 0.6667, 0.3333, 0.0731], ["N", 0.8333, 0.6667, 0.0731], ["N", 0.8333, 0.1667, 0.0731], ["Ga", 0.0, 0.5, 0.1173], ["Ga", 0.1667, 0.8333, 0.1173], ["Ga", 0.0, 0.0, 0.1173], ["Ga", 0.1667, 0.3333, 0.1173], ["Ga", 0.3333, 0.6667, 0.1173], ["Ga", 0.3333, 0.1667, 0.1173], ["Ga", 0.5, 0.5, 0.1173], ["Ga", 0.6667, 0.8333, 0.1173], ["Ga", 0.5, 0.0, 0.1173], ["Ga", 0.6667, 0.3333, 0.1173], ["Ga", 0.8333, 0.6667, 0.1173], ["Ga", 0.8333, 0.1667, 0.1173], ["N", 0.1667, 0.6667, 0.1318], ["N", 0.3333, 1.0, 0.1318], ["N", 0.1667, 0.1667, 0.1318], ["N", 0.3333, 0.5, 0.1318], ["N", 0.5, 0.8333, 0.1318], ["N", 0.5, 0.3333, 0.1318], ["N", 0.6667, 0.6667, 0.1318], ["N", 0.8333, 1.0, 0.1318], ["N", 0.6667, 0.1667, 0.1318], ["N", 0.8333, 0.5, 0.1318], ["N", 0.0, 0.8333, 0.1318], ["N", 1.0, 0.3333, 0.1318], ["Ga", 0.1667, 0.6667, 0.176], ["Ga", 0.3333, 1.0, 0.176], ["Ga", 0.1667, 0.1667, 0.176], ["Ga", 0.3333, 0.5, 0.176], ["Ga", 0.5, 0.8333, 0.176], ["Ga", 0.5, 0.3333, 0.176], ["Ga", 0.6667, 0.6667, 0.176], ["Ga", 0.8333, 1.0, 0.176], ["Ga", 0.6667, 0.1667, 0.176], ["Ga", 0.8333, 0.5, 0.176], ["Ga", 0.0, 0.8333, 0.176], ["Ga", 1.0, 0.3333, 0.176], ["N", 0.0, 0.5, 0.1904], ["N", 0.1667, 0.8333, 0.1904], ["N", 0.0, 0.0, 0.1904], ["N", 0.1667, 0.3333, 0.1904], ["N", 0.3333, 0.6667, 0.1904], ["N", 0.3333, 0.1667, 0.1904], ["N", 0.5, 0.5, 0.1904], ["N", 0.6667, 0.8333, 0.1904], ["N", 0.5, 0.0, 0.1904], ["N", 0.6667, 0.3333, 0.1904], ["N", 0.8333, 0.6667, 0.1904], ["N", 0.8333, 0.1667, 0.1904], ["Ga", 0.0, 0.5, 0.2346], ["Ga", 0.1667, 0.8333, 0.2346], ["Ga", 0.0, 0.0, 0.2346], ["Ga", 0.1667, 0.3333, 0.2346], ["Ga", 0.3333, 0.6667, 0.2346], ["Ga", 0.3333, 0.1667, 0.2346], ["Ga", 0.5, 0.5, 0.2346], ["Ga", 0.6667, 0.8333, 0.2346], ["Ga", 0.5, 0.0, 0.2346], ["Ga", 0.6667, 0.3333, 0.2346], ["Ga", 0.8333, 0.6667, 0.2346], ["Ga", 0.8333, 0.1667, 0.2346], ["N", 0.1667, 0.6667, 0.2491], ["N", 0.3333, 1.0, 0.2491], ["N", 0.1667, 0.1667, 0.2491], ["N", 0.3333, 0.5, 0.2491], ["N", 0.5, 0.8333, 0.2491], ["N", 0.5, 0.3333, 0.2491], ["N", 0.6667, 0.6667, 0.2491], ["N", 0.8333, 1.0, 0.2491], ["N", 0.6667, 0.1667, 0.2491], ["N", 0.8333, 0.5, 0.2491], ["N", 0.0, 0.8333, 0.2491], ["N", 1.0, 0.3333, 0.2491], ["H", 0.3333, 1.0, 0.2721], ["H", 0.1667, 0.1667, 0.2721], ["H", 0.3333, 0.5, 0.2721], ["H", 0.5, 0.8333, 0.2721], ["H", 0.6667, 0.6667, 0.2721], ["H", 0.6667, 0.1667, 0.2721], ["H", 0.8333, 0.5, 0.2721], ["H", 0.0, 0.8333, 0.2721], ["H", 1.0, 0.3333, 0.2721], ["O", 0.6556, 0.9809, 0.7256], ["O", 0.7048, 0.3696, 0.7918], ["O", 0.3557, 0.6545, 0.6742], ["Sc", 0.8425, 0.5272, 0.9305], ["O", 0.4848, 0.4807, 0.6755], ["O", 0.0137, 0.6637, 0.7344], ["O", 0.509, 0.0066, 0.9579], ["Sc", 0.6695, 0.6604, 0.7541], ["O", 0.8386, 0.178, 0.6776], ["O", 0.0535, 0.2681, 0.8517], ["O", 0.9938, 0.1875, 0.9076], ["O", 0.6552, 0.4715, 0.7375], ["Sc", 0.8573, 0.4921, 0.7613], ["O", 0.6388, 0.6944, 0.8462], ["O", 0.1893, 0.8584, 0.9588], ["O", 0.9889, 0.0062, 0.6754], ["O", 0.1743, 0.8279, 0.6759], ["O", 0.1712, 0.016, 0.73], ["O", 0.8344, 0.8277, 0.7334], ["Sc", 0.7136, 0.5679, 0.8176], ["O", 0.1875, 0.8878, 0.8489], ["Sc", 0.4922, 0.6861, 0.8143], ["Sc", 0.3737, 0.3458, 0.8184], ["O", 0.4979, 0.9899, 0.6759], ["O", 0.0035, 0.4903, 0.6748], ["Sc", 0.7126, 0.8764, 0.8691], ["Hf", 0.5303, 0.9125, 0.7642], ["O", 0.131, 0.5796, 0.8422], ["O", 0.8329, 0.1764, 0.9573], ["Hf", 0.0414, 0.3671, 0.8114], ["Sc", 0.6824, 0.1891, 0.8177], ["O", 0.1602, 0.8039, 0.782], ["Sc", 0.1775, 0.1883, 0.7642], ["O", 0.7172, 0.0465, 0.9027], ["Sc", 0.6748, 0.6859, 0.9339], ["O", 0.4111, 0.7752, 0.8432], ["Sc", 0.8404, 0.9748, 0.707], ["O", 0.8327, 0.6625, 0.7783], ["Sc", 0.1626, 0.1534, 0.6978], ["O", 0.3698, 0.8434, 0.7294], ["O", 0.3437, 0.6741, 0.9588], ["Sc", 0.1712, 0.2179, 0.8806], ["Sc", 0.0145, 0.8464, 0.7607], ["O", 0.1782, 0.4997, 0.9069], ["Sc", 0.1908, 0.6688, 0.7558], ["O", 0.9669, 0.6615, 0.8987], ["Sc", 0.0073, 0.3554, 0.9349], ["O", 0.1703, 0.3652, 0.9597], ["O", 0.8909, 0.6493, 0.8424], ["Sc", 0.6665, 0.1713, 0.7023], ["O", 0.545, 0.5579, 0.7911], ["O", 0.9767, 0.4957, 0.9581], ["O", 0.651, 0.5101, 0.9095], ["Hf", 0.9966, 0.3378, 0.7062], ["O", 0.31, 0.1322, 0.675], ["O", 0.5104, 0.1048, 0.8423], ["O", 0.6617, 0.3304, 0.9556], ["Sc", 0.6466, 0.1567, 0.9294], ["Sc", 0.9489, 0.5337, 0.8645], ["Hf", 0.5012, 0.8207, 0.6972], ["O", 0.5002, 0.6656, 0.7261], ["O", 0.3285, 0.1769, 0.9586], ["Sc", 0.8601, 0.0072, 0.8075], ["O", 0.1908, 0.3329, 0.7947], ["O", 0.7472, 0.0529, 0.8432], ["O", 0.0323, 0.5016, 0.7805], ["O", 0.8326, 0.3343, 0.7273], ["Sc", 0.9955, 0.8345, 0.8684], ["O", 0.0057, 0.1693, 0.7243], ["Sc", 0.0047, 0.6611, 0.6912], ["O", 0.3621, 0.5036, 0.845], ["Sc", 0.2409, 0.7808, 0.8213], ["O", 0.3442, 0.8982, 0.8981], ["O", 0.8987, 0.9312, 0.8477], ["O", 0.4808, 0.65, 0.9029], ["O", 0.1736, 0.5015, 0.7249], ["Sc", 0.8439, 0.0108, 0.9338], ["Hf", 0.3608, 0.0583, 0.8704], ["Sc", 0.6428, 0.4641, 0.6934], ["O", 0.3628, 0.2272, 0.7824], ["O", 0.86, 0.3413, 0.8424], ["Hf", 0.8684, 0.2051, 0.874], ["O", 0.0035, 0.0105, 0.9592], ["Hf", 0.3323, 0.5113, 0.9337], ["O", 0.8146, 0.6562, 0.9585], ["Sc", 0.3209, 0.9956, 0.7056], ["O", 0.4991, 0.1843, 0.9059], ["O", 0.8824, 0.1955, 0.7955], ["Sc", 0.5249, 0.515, 0.8744], ["Sc", 0.3435, 0.8418, 0.9381], ["O", 0.8037, 0.8429, 0.9052], ["O", 0.5607, 0.4172, 0.8415], ["O", 0.1679, 0.338, 0.6762], ["Sc", 0.5346, 0.2594, 0.7631], ["O", 0.3497, 0.3627, 0.9055], ["O", 0.5007, 0.1544, 0.7244], ["Sc", 0.4915, 0.3276, 0.932], ["O", 0.3666, 0.7376, 0.7847], ["O", 0.6897, 0.847, 0.9591], ["Hf", 0.3375, 0.4905, 0.7059], ["O", 0.0164, 0.009, 0.7828], ["O", 0.657, 0.8601, 0.7879], ["Sc", 0.3006, 0.6152, 0.8697], ["O", 0.2965, 0.1985, 0.8515], ["O", 0.2963, 0.3179, 0.7271], ["O", 0.1468, 0.0266, 0.896], ["O", 0.6755, 0.854, 0.6751], ["O", 0.6581, 0.313, 0.6735], ["O", 0.5603, 0.0862, 0.7806], ["Sc", 0.1641, 0.0102, 0.9398], ["O", 0.8541, 0.3503, 0.9037], ["O", 0.8184, 0.6264, 0.6749], ["O", 0.495, 0.5079, 0.9585]]}, "definitions": "The barrier for holes is the channel's valence edge less the insulator's, and that for electrons is the insulator's conduction edge less the channel's. By our own rule, the glass's valence edge passes over one filled level for every 20 anions, which in oxides usually puts it 0.2 to 0.7 eV under the highest, and with nitrogen can put it further. Its conduction edge passes over up to as many empty levels that are spread over fewer than ten atoms.", "run_times": ["r²SCAN and HSE06 on the channel's crystal (4 atoms): 11 s on 16 vCPUs (Intel Xeon).", "melt, quench and vibrations of the glass with PET-MAD, 6 runs (104 atoms): 899 to 1,171 s each on 4 vCPUs (Intel Xeon).", "r²SCAN relaxation of the glass in the DFT code, 6 runs (104 atoms): 169 to 584 s each on 16 vCPUs (AMD EPYC, Intel Xeon).", "levels of the glass in the DFT code, once with HSE06 and twice with dielectric-dependent PBE0, 6 runs (104 atoms): 291 to 599 s each on 16 vCPUs (AMD EPYC, Intel Xeon).", "melt and quench of the insulator on the channel with PET-MAD, 10 runs (281 atoms): 545 to 2,305 s each on 16 vCPUs (AMD EPYC, Intel Xeon).", "r²SCAN relaxation of the stack in the DFT code, 10 runs (371 atoms): 350 to 603 s each on 16 vCPUs (AMD EPYC, Intel Xeon)."]}